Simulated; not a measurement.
{"formula": "Na2TiOS2", "space_group": "P2_1/c", "property": "Bader charges", "method": {"name": "r²SCAN, with Bader's analysis of the density", "program": "our DFT code", "known_error": "In our tests on over 100 crystals, our DFT code's and VASP's mean charges of an element differed by 0.01 e in the median, and by about 0.3 e at most, in perchlorates, where our DFT code's match a calculation with all the electrons."}, "notes": ["A Bader charge is not an oxidation state: in a salt it's usually smaller, and in an alloy it also counts how the atoms share the space.", "Our own script averages the atoms' charges, and gives any maximum of the density on a bond between two like atoms of a non-metal or metalloid to those atoms.", "The remaining notes are on the crystal's structure and ground state.", "The gap in r²SCAN is typically 20 to 30% too narrow, by our tests."], "values": {"mean_charges_e": {"Na": 0.87, "Ti": 2.0, "O": -1.25, "S": -1.25}, "mean_basin_volumes_Å3": {"Na": 9.5, "Ti": 9.4, "O": 18.7, "S": 37.9}}, "structure": {"cell": {"a": 6.862, "b": 13.588, "c": 5.739, "beta": 113.26}, "sites": [["Na", "4e", 0.1041, 0.1384, 0.0448], ["Na", "4e", 0.2866, 0.5573, 0.1483], ["Ti", "4e", 0.4776, 0.1835, 0.6592], ["O", "4e", 0.4819, 0.7074, 0.1366], ["S", "4e", 0.1372, 0.1434, 0.5574], ["S", "4e", 0.3088, 0.5583, 0.6486]], "relaxed_in": "r²SCAN", "starting_structure": "a calculated one from the Materials Project"}, "ground_state": {"method": "r²SCAN", "program": "our DFT code", "energy_above_hull_meV_per_atom": 0, "magnetic_order": "none"}, "run_times": {"this_property": ["Our DFT code, r²SCAN single point with Bader charges (24 atoms, 84 k-points): 20 s on 16 vCPUs (AMD EPYC)."]}}